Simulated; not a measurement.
{"formula": "NaHg2F5", "space_group": "Cmcm", "property": "band gap", "method": {"name": "HSE06, without phonons or spin–orbit coupling, but for the values that name the coupling", "program": "dft", "known_error": "In our tests on 150 semiconductors to which it gave 1 to 4 eV, HSE06 missed the measured gap by 0.3 eV on average, and was up to about 1 eV too narrow in ionic ones."}, "notes": ["HSE06's band edges were sought on its k-mesh, at points where the ground state's bands lie at or near their edges, and where its own levels pointed to a narrower gap. So a place that symmetry doesn't fix is usually taken from those bands, and is only rough.", "The change that spin–orbit coupling makes to the gap is from HSE06 made self-consistent with it.", "In our tests on 16 gaps under 4 eV, HSE06 with the coupling was 0.2 eV narrower than measured on average, and it can be 1 eV narrower in an ionic crystal.", "Coordinates of k are in the reciprocal axes of the conventional cell."], "structure": {"cell": {"a": 4.365, "b": 11.677, "c": 11.179}, "sites": [["Na", "4c", 0, 0.1891, 0.25], ["Hg", "8f", 0, 0.1367, 0.5685], ["F", "4c", 0, 0.7729, 0.25], ["F", "8f", 0, 0.051, 0.113], ["F", "8f", 0, 0.2954, 0.0736]], "relaxed_in": "r²SCAN", "starting_structure": "a calculated one from the Alexandria database"}, "values": {"band_gap_eV": 3.21, "gap_type": "indirect", "valence_top_at": "near k = (0.42, 1, 0)", "conduction_bottom_at": "Γ", "least_direct_gap_eV": 3.49, "least_direct_gap_at": "Γ", "band_gap_with_spin_orbit_eV": 3.1, "least_direct_gap_with_spin_orbit_eV": 3.37}, "ground_state": {"method": "r²SCAN", "program": "dft", "energy_above_hull_meV_per_atom": 48, "band_gap_eV": 1.92, "band_gap_with_spin_orbit_eV": 1.81, "magnetic_order": "none"}, "run_times": {"this_property": ["HSE06 single point with band energies, 2 runs (16 atoms, bands at 1 k-point): 12 s (12 k-points) and 21 s (48 k-points) on 16 vCPUs (Intel Xeon).", "HSE06+SOC single point with band energies (16 atoms, 12 k-points, bands at 1 k-point): 44 s on 16 vCPUs (Intel Xeon).", "Together these used 21 vCPU-minutes."]}}